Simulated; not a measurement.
{"property": "migration barrier, by several methods", "host": "AlN", "host_structure": "wurtzite", "defect": "interstitial W", "charge": 2, "unpaired_electrons": 2, "definition": "The highest point of the lowest path that was found on which the guest can travel without end in at least one direction, counted from the defect's lowest form (a form is a relaxed local minimum), at a fixed charge and spin. As for diffusion in equilibrium, the path needn't pass through that form, though a guest that starts there has to get out of it first. The guest may take a host atom's site while that atom stays beside it (within 3.3 Å for the lowest form, unless the path has a lower one, and about 4.7 Å on the way, or 0.3 Å more in the larger cell). It leaves out the energy to form the defect, and any trapping at others. That path is r²SCAN's, for travel within the (0 0 1) plane. A rough first look in r²SCAN tried the charges +6, +5, +4, +3 and +2. This one was taken as the lowest of those over part of the gap. It needn't be the stable one at a given Fermi level.", "in_every_method": "The structures are r²SCAN's, in fixed supercells on the host's r²SCAN lattice, and the other methods' values are at those. A method shares the doubts of those that it builds on. There is no zero-point, thermal or spin–orbit term, and the two functionals have no added dispersion term. The number of unpaired electrons is held. A charged cell has a uniform background, and no correction, which would nearly cancel in a barrier.", "check_against_measurements": "Only the two functionals were set against measurements of anything like this defect. The search can miss a lower form or path, which no later method would mend, and a measured barrier can include trapping or be along a harder direction.", "methods": [{"method": "r²SCAN", "program": "dft", "how": "Plane-wave PAW DFT, on the host's r²SCAN lattice, with the supercell fixed and all atoms free. Forms were relaxed from many starts and joined by climbing-image elastic bands, in r²SCAN at 420 eV, in 96 sites with one mean-value k-point. The search then went on from its low forms and hops in 300 sites with the Γ point. In all it took 288 relaxations and 279 bands in r²SCAN. r²SCAN's barrier is from single points on the deciding structures, at 520 eV with one mean-value k-point. Those runs were made earlier, and aren't among the times below.", "known_error": "It missed 10 loosely measured barriers of interstitials, most in nitrides, by 0.43 eV on average (at worst 1.15 too low).", "barrier_eV": 1.86}, {"method": "HSE06", "program": "dft", "how": "r²SCAN's value, plus the change from r²SCAN to HSE06 in self-consistent single points, in 96 sites at 520 eV with one mean-value k-point.", "known_error": "With its own structures it did about as well as r²SCAN on those.", "barrier_eV": 2.04}, {"method": "RPA+ on r²SCAN's orbitals", "program": "dft", "how": "r²SCAN's value, plus the change from r²SCAN to exact exchange with random-phase correlation and a local short-range correction, evaluated once on r²SCAN's orbitals. That is for the whole cell of 96 sites at 500 eV, without the cores' correlation, at the one k-point (½, ½, 0).", "known_error": "It wasn't checked on this sort of defect, and was no nearer than r²SCAN to other guests' measured barriers. Another k-point moved its change by up to 0.24 eV in a test with a small gap, and by 0.03 or less in four others.", "barrier_eV": 2.1, "each_run_with_its_scf": ["12.7 minutes on 32 vCPUs, with 22 GiB", "12.7 minutes on 32 vCPUs, with 22 GiB"]}, {"method": "RPA+ on HSE06's orbitals", "program": "dft", "how": "HSE06's value, plus the change from HSE06 to exact exchange with random-phase correlation and a local short-range correction, evaluated once on HSE06's orbitals. That is for the whole cell of 96 sites at 500 eV, without the cores' correlation, at the one k-point (½, ½, 0).", "known_error": "It wasn't checked on this sort of defect, and was no nearer than r²SCAN to other guests' measured barriers. Other k-points moved its change by up to 0.05 eV in five hops in Si and Ge.", "barrier_eV": 2.13, "each_run_with_its_scf": ["15.3 minutes on 32 vCPUs, with 34 GiB", "16.0 minutes on 32 vCPUs, with 34 GiB"]}, {"method": "CCSD(T) embedded in RPA+", "program": "dft", "how": "The value in RPA+ on HSE06's orbitals, plus the change when coupled cluster with singles, doubles and perturbative triples replaces it for 52 electrons on and around 1 W, 5 N and 3 Al, in the same cell and at the same k-point. It keeps about 8 to 11 virtual natural orbitals for each occupied one, with an MP2 correction for more. The rest of the crystal stays in RPA+.", "known_error": "It wasn't checked on this sort of defect, and was no nearer than r²SCAN to other guests' measured barriers. A larger region or more virtual orbitals moved it by up to 0.03 eV in five simple closed-shell hops.", "barrier_eV": 2.22, "each_run_with_its_scf_and_rpa": ["45.1 minutes on 60 vCPUs, with 72 GiB", "43.2 minutes on 60 vCPUs, with 72 GiB"]}], "warnings_in_those_runs": {"correlation_precision": "With these settings, the correlated method runs partly below double precision."}, "structures": {"about": "r²SCAN's places in the smaller cell, in Å, of the atoms near the change, at the minimum and then at the saddle, where like atoms are paired by nearness. The saddle needn't lie beside the minimum, so the arrows needn't show a single hop, and an atom's periodic image may be nearer to the guest than the place that is shown. A star marks CCSD(T)'s region.", "unit_cell_ang": [[3.107, 0.0, 0.0], [-1.553, 2.69, 0.0], [0.0, 0.0, 4.978]], "supercell_ang": [[0.0, 0.0, 9.957], [0.0, 10.762, 0.0], [-9.32, 5.381, 0.0]], "atoms": ["W* 0.00 0.00 0.00 → -0.40 0.54 0.39", "N* 0.00 1.50 1.44 → 0.49 1.75 1.40", "Al* 0.00 3.34 1.73 → 0.06 3.47 1.78", "Al* 1.66 0.69 1.87 → 1.85 0.64 1.89", "Al* -1.66 0.69 1.88 → -2.06 0.52 2.01", "N* -1.62 0.59 -1.46 → -1.56 0.58 -1.40", "N* -1.59 -1.11 1.08 → -1.62 -1.19 1.03", "N* 1.59 -1.11 1.08 → 1.53 -1.07 1.11", "N* 1.62 0.59 -1.46 → 1.70 0.62 -1.59", "Al 0.00 1.68 -1.66 → 0.14 1.63 -1.72", "Al 1.79 -1.26 -0.93 → 1.59 -1.12 -0.85", "Al -1.79 -1.26 -0.93 → -1.65 -1.33 -0.94", "N 0.00 -1.96 -1.35 → 0.01 -2.05 -1.39", "Al 0.00 -2.07 1.72 → -0.01 -2.06 1.70", "Al 0.00 1.56 4.19 → 0.01 1.56 4.17", "N 3.12 1.55 1.11 → 3.23 1.55 1.09", "N 1.54 4.23 1.10 → 1.58 4.31 1.09", "N 1.59 0.64 3.74 → 1.61 0.63 3.75", "N 0.00 3.35 3.66 → -0.01 3.37 3.68", "N -1.59 0.64 3.74 → -1.61 0.64 3.78", "Al 3.10 3.35 1.69 → 3.10 3.34 1.67", "Al -3.11 1.54 -0.79 → -3.14 1.54 -0.76", "N -3.12 1.55 1.11 → -3.29 1.57 1.13", "N -1.54 4.23 1.10 → -1.53 4.21 1.11"]}, "run_times": ["r²SCAN single point, in the DFT code, 2 runs (97 atoms): 13 to 14 s each on 16 vCPUs (AMD EPYC).", "HSE06 single point, in the DFT code, 2 runs (97 atoms): 52 to 72 s each on 16 vCPUs (AMD EPYC).", "RPA+ single point on r²SCAN's orbitals, in the DFT code, 2 runs (97 atoms): 763 to 766 s each on 32 vCPUs (AMD EPYC).", "RPA+ single point on HSE06's orbitals, in the DFT code, 2 runs (97 atoms): 922 to 964 s each on 32 vCPUs (AMD EPYC).", "CCSD(T) within RPA+ single point on HSE06's orbitals, in the DFT code, 2 runs (97 atoms): 2,592 to 2,708 s each on 60 vCPUs (Intel Xeon)."]}